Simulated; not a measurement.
{"formula": "VFe3Co", "space_group": "P2_1/m", "property": "Bader charges", "method": {"name": "r²SCAN, with Bader's analysis of the density", "program": "our DFT code", "known_error": "In our tests on over 100 crystals, our DFT code's and VASP's mean charges of an element differed by 0.01 e in the median, and by about 0.3 e at most, in perchlorates, where our DFT code's match a calculation with all the electrons."}, "notes": ["Sites are numbered by element in the order of the structure's list, and are given only where an element's atoms differ by 0.05 e or more.", "A Bader charge is not an oxidation state: in a salt it's usually smaller, and in an alloy it also counts how the atoms share the space.", "Our own script averages the atoms' charges, and gives any maximum of the density on a bond between two like atoms of a non-metal or metalloid to those atoms.", "Electrons between the atoms, as in an electride, count as an atom's unless the density has a maximum there.", "The remaining notes are on the crystal's structure and ground state.", "r²SCAN puts the magnetic metals Cr, Fe and Co too low in energy beside many of their compounds, so one that has been made can seem unstable, most of all where that element is among its competing phases.", "r²SCAN can give a metal moments that are too large, or that the real one lacks, and can choose the wrong order."], "structure": {"cell": {"a": 4.753, "b": 4.078, "c": 6.294, "beta": 102.69}, "sites": [["V", "2e", 0.0522, 0.25, 0.3447], ["Fe", "2e", 0.2563, 0.25, 0.7542], ["Fe", "2e", 0.6502, 0.25, 0.5475], ["Fe", "2e", 0.8439, 0.25, 0.9479], ["Co", "2e", 0.452, 0.25, 0.1469]], "relaxed_in": "r²SCAN", "starting_structure": "a calculated one from the Alexandria database"}, "values": {"mean_charges_e": {"V": 0.85, "Fe": -0.17, "Co": -0.34}, "charges_of_unlike_sites_e": {"Fe1": -0.16, "Fe2": -0.29, "Fe3": -0.05}, "mean_basin_volumes_Å3": {"V": 10.2, "Fe": 12.3, "Co": 12.4}}, "ground_state": {"method": "r²SCAN", "program": "our DFT code", "energy_above_hull_meV_per_atom": 35, "magnetic_order": "ferrimagnetic"}, "run_times": {"this_property": ["Our DFT code, r²SCAN single point with Bader charges (10 atoms, 756 k-points, spin-polarised): 86 s on 16 vCPUs (Intel Xeon)."]}}